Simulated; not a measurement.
{"series": "Adatoms on the S face, in monolayer WSSe", "what_changes": "what is put in", "about": "These values are gathered from the members' own records, and the series may have further members that aren't given here. A pair of members is compared in the methods that have both. The methods disagree on it if two put it in opposite orders, each by more than any stated margin, and it's otherwise too close to tell if one is within that margin. Signs are counted likewise. A percentage is null where the mean size is within the margin. Agreement between methods doesn't show that they're right.", "quantities": [{"quantity": "the neutral defect's formation energy, with every element from its own phase, in eV", "methods_and_checks": ["Plane-wave DFT, of single defects or pairs in free-standing monolayers, in cells of 72 to 252 sites at Γ, with no spin–orbit coupling. Each charge's lowest shape and spin was searched for, and charged cells are corrected to a lone defect. HSE06, r²SCAN+rVV10 and rev-vdW-DF2 are relaxed on their own lattices. The screened hybrid, whose exact exchange follows the sheet's screening, is a single point on HSE06's structure. X_Y is X on a site of Y, v a vacancy, ad an adatom and i an interstitial. The levels missed their lab check, by about 15% of the gap against 12 that were measured on substrates, and ordered those no better than chance. HSE06's type of doping was right in 24 of 26 cases. No formation energy was checked against a measurement."], "members": [{"member": "H_ad", "note": "At the charge 0 the same atoms were 0.1 eV lower as another defect, in HSE06, which isn't counted.", "HSE06": 1.88, "r²SCAN+rVV10": 1.83, "rev-vdW-DF2": 1.83}, {"member": "Li_ad", "note": "A carrier spreads over the cell, so this value depends on the cell's size. In r²SCAN+rVV10 it moves by +0.21 eV from Γ to the zone's boundary.", "HSE06": 0.03, "r²SCAN+rVV10": -0.17, "rev-vdW-DF2": -0.12}, {"member": "C_ad", "note": "At the charge 0 the same atoms were 2.4 eV lower as another defect, in HSE06, which isn't counted.", "HSE06": 5.83, "r²SCAN+rVV10": 5.63, "rev-vdW-DF2": 5.31}, {"member": "N_ad", "note": "At the charge 0 the same atoms were 1.5 eV lower as another defect, in HSE06, which isn't counted.", "HSE06": 4.08, "r²SCAN+rVV10": 3.72, "rev-vdW-DF2": 3.56}, {"member": "F_ad", "HSE06": -0.24, "r²SCAN+rVV10": -0.51, "rev-vdW-DF2": -0.56}, {"member": "Na_ad", "note": "A carrier spreads over the cell, so this value depends on the cell's size. In r²SCAN+rVV10 it moves by +0.22 eV from Γ to the zone's boundary.", "HSE06": 0.03, "r²SCAN+rVV10": -0.25, "rev-vdW-DF2": -0.14}, {"member": "Al_ad", "note": "A carrier spreads over the cell, so this value depends on the cell's size. In r²SCAN+rVV10 it moves by +0.22 eV from Γ to the zone's boundary.", "HSE06": 2.35, "r²SCAN+rVV10": 2.34, "rev-vdW-DF2": 1.93}, {"member": "S_ad", "HSE06": 1.3, "r²SCAN+rVV10": 1.19, "rev-vdW-DF2": 1.18}, {"member": "Cl_ad", "HSE06": 0.76, "r²SCAN+rVV10": 0.45, "rev-vdW-DF2": 0.42}, {"member": "K_ad", "note": "A carrier spreads over the cell, so this value depends on the cell's size. In r²SCAN+rVV10 it moves by +0.26 eV from Γ to the zone's boundary.", "HSE06": -0.58, "r²SCAN+rVV10": -0.93, "rev-vdW-DF2": -0.75}, {"member": "Ti_ad", "note": "At the charge 0 the same atoms were 0.6 eV lower as another defect, in HSE06, which isn't counted. ", "HSE06": 2.66, "r²SCAN+rVV10": 2.79, "rev-vdW-DF2": 3.0}, {"member": "Ni_ad", "note": "Its reservoir is a metal that HSE06 suits poorly.", "HSE06": 1.64, "r²SCAN+rVV10": 1.79, "rev-vdW-DF2": 1.63}, {"member": "Cu_ad", "HSE06": 2.35, "r²SCAN+rVV10": 2.58, "rev-vdW-DF2": 2.37}, {"member": "Se_ad", "HSE06": 1.37, "r²SCAN+rVV10": 1.33, "rev-vdW-DF2": 1.32}, {"member": "Pd_ad", "note": "Its reservoir is a metal that HSE06 suits poorly.", "HSE06": 1.41, "r²SCAN+rVV10": 1.91, "rev-vdW-DF2": 1.79}, {"member": "In_ad", "note": "A carrier spreads over the cell, so this value depends on the cell's size. In r²SCAN+rVV10 it moves by +0.21 eV from Γ to the zone's boundary.", "HSE06": 1.47, "r²SCAN+rVV10": 1.38, "rev-vdW-DF2": 1.19}, {"member": "Sb_ad", "note": "At the charge 0, r²SCAN+rVV10 has another shape or spin than HSE06, and rev-vdW-DF2 starts from that.", "HSE06": 2.46, "r²SCAN+rVV10": 2.55, "rev-vdW-DF2": 2.62}, {"member": "Hf_ad", "HSE06": 4.34, "r²SCAN+rVV10": 4.2, "rev-vdW-DF2": 4.06}, {"member": "W_ad", "note": "At the charge 0 the same atoms were 1.8 eV lower as another defect, in HSE06, which isn't counted.", "HSE06": 6.22, "r²SCAN+rVV10": 6.15, "rev-vdW-DF2": 5.81}, {"member": "Pt_ad", "note": "Its reservoir is a metal that HSE06 suits poorly.", "HSE06": 2.74, "r²SCAN+rVV10": 3.17, "rev-vdW-DF2": 2.97}, {"member": "Au_ad", "HSE06": 2.51, "r²SCAN+rVV10": 2.83, "rev-vdW-DF2": 2.5}, {"member": "Bi_ad", "note": "At the charge 0, r²SCAN+rVV10 has another shape or spin than HSE06, and rev-vdW-DF2 starts from that.", "HSE06": 2.25, "r²SCAN+rVV10": 2.26, "rev-vdW-DF2": 2.43}], "agreement": {"margin": 0.1, "all methods": {"on_each_member's_sign": {"agree": 20, "disagree": 0, "too_close_to_tell": 2}, "on_each_pair's_order": {"agree": 213, "disagree": 2, "too_close_to_tell": 16}}, "r²SCAN+rVV10 against HSE06": {"on_each_member's_sign": {"agree": 20, "disagree": 0, "too_close_to_tell": 2}, "on_each_pair's_order": {"agree": 216, "disagree": 1, "too_close_to_tell": 14}, "mean_difference": -0.0282, "mean_absolute_difference_as_percent_of_the_mean_size": 8.9, "mean_absolute_difference_in_changes_between_members_as_percent_of_their_mean_size": 14.1}, "rev-vdW-DF2 against HSE06": {"on_each_member's_sign": {"agree": 20, "disagree": 0, "too_close_to_tell": 2}, "on_each_pair's_order": {"agree": 216, "disagree": 1, "too_close_to_tell": 14}, "mean_difference": -0.114, "mean_absolute_difference_as_percent_of_the_mean_size": 10.6, "mean_absolute_difference_in_changes_between_members_as_percent_of_their_mean_size": 15.5}}}, {"quantity": "the (+1/0) level, in eV above the middle of each method's own gap", "methods_and_checks": ["Plane-wave DFT, of single defects or pairs in free-standing monolayers, in cells of 72 to 252 sites at Γ, with no spin–orbit coupling. Each charge's lowest shape and spin was searched for, and charged cells are corrected to a lone defect. HSE06, r²SCAN+rVV10 and rev-vdW-DF2 are relaxed on their own lattices. The screened hybrid, whose exact exchange follows the sheet's screening, is a single point on HSE06's structure. X_Y is X on a site of Y, v a vacancy, ad an adatom and i an interstitial. The levels missed their lab check, by about 15% of the gap against 12 that were measured on substrates, and ordered those no better than chance. HSE06's type of doping was right in 24 of 26 cases. No formation energy was checked against a measurement."], "members": [{"member": "H_ad", "note": "HSE06's gap is 2.24 eV. At the charge +1 the same atoms were 0.3 eV lower as another defect, in r²SCAN+rVV10's rough search, which isn't counted. At the charge 0 the same atoms were 0.1 eV lower as another defect, in HSE06, which isn't counted.", "HSE06": 0.25, "screened hybrid": 0.22, "r²SCAN+rVV10": 0.21, "rev-vdW-DF2": 0.16}, {"member": "Li_ad", "note": "HSE06's gap is 2.24 eV. A carrier spreads over the cell, so this is a shallow, band-like level whose depth is mostly set by the cell's size, above all in the screened hybrid. In r²SCAN+rVV10 it moves by +0.22 eV from Γ to the zone's boundary.", "HSE06": 0.64, "screened hybrid": 0.63, "r²SCAN+rVV10": 0.52, "rev-vdW-DF2": 0.46}, {"member": "C_ad", "note": "HSE06's gap is 2.24 eV. At the charge +1 the same atoms were 2.3 eV lower as another defect, in r²SCAN+rVV10's rough search, which isn't counted. At the charge 0 the same atoms were 2.4 eV lower as another defect, in HSE06, which isn't counted.", "HSE06": -0.01, "screened hybrid": 0.04, "r²SCAN+rVV10": 0.0}, {"member": "N_ad", "note": "HSE06's gap is 2.24 eV. At the charge +1 the same atoms were 0.7 eV lower as another defect, in HSE06, which isn't counted. At the charge 0 the same atoms were 1.5 eV lower as another defect, in HSE06, which isn't counted.", "HSE06": -0.49, "screened hybrid": -0.51, "r²SCAN+rVV10": -0.48, "rev-vdW-DF2": -0.47}, {"member": "F_ad", "note": "HSE06's gap is 2.24 eV.", "HSE06": -0.33, "screened hybrid": -0.4, "r²SCAN+rVV10": -0.4, "rev-vdW-DF2": -0.49}, {"member": "Na_ad", "note": "HSE06's gap is 2.24 eV. A carrier spreads over the cell, so this is a shallow, band-like level whose depth is mostly set by the cell's size, above all in the screened hybrid. In r²SCAN+rVV10 it moves by +0.23 eV from Γ to the zone's boundary.", "HSE06": 0.67, "screened hybrid": 0.65, "r²SCAN+rVV10": 0.55, "rev-vdW-DF2": 0.47}, {"member": "Al_ad", "note": "HSE06's gap is 2.24 eV. A carrier spreads over the cell, so this is a shallow, band-like level whose depth is mostly set by the cell's size, above all in the screened hybrid. In r²SCAN+rVV10 it moves by +0.22 eV from Γ to the zone's boundary.", "HSE06": 0.61, "screened hybrid": 0.59, "r²SCAN+rVV10": 0.49, "rev-vdW-DF2": 0.43}, {"member": "S_ad", "note": "HSE06's gap is 2.24 eV. The defect overlaps its images, so this value depends on the cell's size.", "HSE06": -1.38, "screened hybrid": -1.33}, {"member": "Cl_ad", "note": "HSE06's gap is 2.24 eV.", "HSE06": -0.75, "screened hybrid": -0.77, "r²SCAN+rVV10": -0.74, "rev-vdW-DF2": -0.78}, {"member": "K_ad", "note": "HSE06's gap is 2.24 eV. A carrier spreads over the cell, so this is a shallow, band-like level whose depth is mostly set by the cell's size, above all in the screened hybrid. In r²SCAN+rVV10 it moves by +0.26 eV from Γ to the zone's boundary.", "HSE06": 0.69, "screened hybrid": 0.67, "r²SCAN+rVV10": 0.56, "rev-vdW-DF2": 0.51}, {"member": "Ti_ad", "note": "HSE06's gap is 2.24 eV. At the charge 0 the same atoms were 0.6 eV lower as another defect, in HSE06, which isn't counted. ", "HSE06": 0.56, "screened hybrid": 0.5, "r²SCAN+rVV10": 0.4, "rev-vdW-DF2": 0.17}, {"member": "Ni_ad", "note": "HSE06's gap is 2.24 eV.", "HSE06": -0.21, "screened hybrid": -0.7, "r²SCAN+rVV10": -0.88, "rev-vdW-DF2": -1.08}, {"member": "Cu_ad", "note": "HSE06's gap is 2.24 eV.", "HSE06": 0.48, "screened hybrid": 0.41, "r²SCAN+rVV10": 0.35, "rev-vdW-DF2": 0.18}, {"member": "Se_ad", "note": "HSE06's gap is 2.24 eV.", "HSE06": -1.36, "screened hybrid": -1.31, "r²SCAN+rVV10": -1.2, "rev-vdW-DF2": -1.15}, {"member": "Pd_ad", "note": "HSE06's gap is 2.24 eV.", "HSE06": -1.15, "screened hybrid": -1.14, "r²SCAN+rVV10": -1.1, "rev-vdW-DF2": -1.14}, {"member": "In_ad", "note": "HSE06's gap is 2.24 eV. A carrier spreads over the cell, so this is a shallow, band-like level whose depth is mostly set by the cell's size, above all in the screened hybrid. In r²SCAN+rVV10 it moves by +0.21 eV from Γ to the zone's boundary.", "HSE06": 0.64, "screened hybrid": 0.61, "r²SCAN+rVV10": 0.51, "rev-vdW-DF2": 0.43}, {"member": "Sb_ad", "note": "HSE06's gap is 2.24 eV. At the charge 0, r²SCAN+rVV10 has another shape or spin than HSE06, and rev-vdW-DF2 starts from that.", "HSE06": -0.46, "screened hybrid": -0.41, "r²SCAN+rVV10": -0.34, "rev-vdW-DF2": -0.33}, {"member": "Hf_ad", "note": "HSE06's gap is 2.24 eV. At the charge +1 the same atoms were 0.8 eV lower as another defect, in r²SCAN+rVV10's rough search, which isn't counted.", "HSE06": 0.3, "screened hybrid": 0.35, "r²SCAN+rVV10": 0.21, "rev-vdW-DF2": -0.01}, {"member": "W_ad", "note": "HSE06's gap is 2.24 eV. At the charge +1 the same atoms were 1.6 eV lower as another defect, in HSE06, which isn't counted. At the charge 0 the same atoms were 1.8 eV lower as another defect, in HSE06, which isn't counted.", "HSE06": -0.5, "screened hybrid": -0.47, "r²SCAN+rVV10": -0.49, "rev-vdW-DF2": -0.54}, {"member": "Pt_ad", "note": "HSE06's gap is 2.24 eV.", "HSE06": -1.13, "screened hybrid": -1.12, "r²SCAN+rVV10": -1.08, "rev-vdW-DF2": -1.13}, {"member": "Au_ad", "note": "HSE06's gap is 2.24 eV.", "HSE06": -0.5, "screened hybrid": -0.55, "r²SCAN+rVV10": -0.54, "rev-vdW-DF2": -0.58}, {"member": "Bi_ad", "note": "HSE06's gap is 2.24 eV. At the charge 0, r²SCAN+rVV10 has another shape or spin than HSE06, and rev-vdW-DF2 starts from that.", "HSE06": -0.44, "screened hybrid": -0.44, "r²SCAN+rVV10": -0.38, "rev-vdW-DF2": -0.35}], "agreement": {"margin": 0.1, "all methods": {"on_each_member's_sign": {"agree": 20, "disagree": 0, "too_close_to_tell": 2}, "on_each_pair's_order": {"agree": 184, "disagree": 10, "too_close_to_tell": 37}}, "screened hybrid against HSE06": {"on_each_member's_sign": {"agree": 21, "disagree": 0, "too_close_to_tell": 1}, "on_each_pair's_order": {"agree": 193, "disagree": 6, "too_close_to_tell": 32}, "mean_difference": -0.0277, "mean_absolute_difference_as_percent_of_the_mean_size": 8.9, "mean_absolute_difference_in_changes_between_members_as_percent_of_their_mean_size": 10.6}, "r²SCAN+rVV10 against HSE06": {"on_each_member's_sign": {"agree": 20, "disagree": 0, "too_close_to_tell": 1}, "on_each_pair's_order": {"agree": 172, "disagree": 7, "too_close_to_tell": 31}, "mean_difference": -0.0638, "mean_absolute_difference_as_percent_of_the_mean_size": 18.9, "mean_absolute_difference_in_changes_between_members_as_percent_of_their_mean_size": 20.4}, "rev-vdW-DF2 against HSE06": {"on_each_member's_sign": {"agree": 19, "disagree": 0, "too_close_to_tell": 1}, "on_each_pair's_order": {"agree": 145, "disagree": 9, "too_close_to_tell": 36}, "mean_difference": -0.138, "mean_absolute_difference_as_percent_of_the_mean_size": 30.3, "mean_absolute_difference_in_changes_between_members_as_percent_of_their_mean_size": 30.8}}}, {"quantity": "the (0/-1) level, in eV above the middle of each method's own gap", "methods_and_checks": ["Plane-wave DFT, of single defects or pairs in free-standing monolayers, in cells of 72 to 252 sites at Γ, with no spin–orbit coupling. Each charge's lowest shape and spin was searched for, and charged cells are corrected to a lone defect. HSE06, r²SCAN+rVV10 and rev-vdW-DF2 are relaxed on their own lattices. The screened hybrid, whose exact exchange follows the sheet's screening, is a single point on HSE06's structure. X_Y is X on a site of Y, v a vacancy, ad an adatom and i an interstitial. The levels missed their lab check, by about 15% of the gap against 12 that were measured on substrates, and ordered those no better than chance. HSE06's type of doping was right in 24 of 26 cases. No formation energy was checked against a measurement."], "members": [{"member": "H_ad", "note": "HSE06's gap is 2.24 eV. At the charge 0 the same atoms were 0.1 eV lower as another defect, in HSE06, which isn't counted.", "HSE06": 0.95, "screened hybrid": 0.95, "r²SCAN+rVV10": 0.91, "rev-vdW-DF2": 0.74}, {"member": "Li_ad", "note": "HSE06's gap is 2.24 eV. A carrier spreads over the cell at one of the two charges, so this value depends on the cell's size.", "HSE06": 1.45, "screened hybrid": 1.43, "rev-vdW-DF2": 1.21}, {"member": "C_ad", "note": "No such level was found in or near the gap."}, {"member": "N_ad", "note": "HSE06's gap is 2.24 eV. At the charge 0 the same atoms were 1.5 eV lower as another defect, in HSE06, which isn't counted. At the charge -1 the same atoms were 0.3 eV lower as another defect, in r²SCAN+rVV10's rough search, though against the neutral state the counted one then gained most of that in the main cell.", "HSE06": 0.33, "screened hybrid": 0.34, "r²SCAN+rVV10": 0.3, "rev-vdW-DF2": 0.21}, {"member": "F_ad", "note": "HSE06's gap is 2.24 eV.", "HSE06": 0.25, "screened hybrid": 0.23, "r²SCAN+rVV10": 0.21, "rev-vdW-DF2": 0.08}, {"member": "Na_ad", "note": "No such level was found in or near the gap."}, {"member": "Al_ad", "note": "HSE06's gap is 2.24 eV. A carrier spreads over the cell at one of the two charges, so this value depends on the cell's size. In r²SCAN+rVV10 it moves by -0.17 eV from Γ to the zone's boundary. At the charge -1 the carrier is lower when spread over the cell in HSE06 and r²SCAN+rVV10, where a higher state that holds it is counted.", "HSE06": 1.4, "screened hybrid": 1.37, "r²SCAN+rVV10": 1.36, "rev-vdW-DF2": 1.19}, {"member": "S_ad", "note": "HSE06's gap is 2.24 eV. At the charge -1 the carrier is lower when spread over the cell in r²SCAN+rVV10, where a higher state that holds it is counted.", "HSE06": 1.44, "screened hybrid": 1.39, "r²SCAN+rVV10": 1.32, "rev-vdW-DF2": 1.18}, {"member": "Cl_ad", "note": "HSE06's gap is 2.24 eV.", "HSE06": 0.28, "screened hybrid": 0.26, "r²SCAN+rVV10": 0.23, "rev-vdW-DF2": 0.14}, {"member": "K_ad", "note": "No such level was found in or near the gap."}, {"member": "Ti_ad", "note": "HSE06's gap is 2.24 eV. At the charge -1 the carrier is lower when spread over the cell in HSE06 and r²SCAN+rVV10, where a higher state that holds it is counted. At the charge 0 the same atoms were 0.6 eV lower as another defect, in HSE06, which isn't counted. ", "HSE06": 1.52, "screened hybrid": 1.5, "r²SCAN+rVV10": 1.37, "rev-vdW-DF2": 1.08}, {"member": "Ni_ad", "note": "No such level was found in or near the gap."}, {"member": "Cu_ad", "note": "HSE06's gap is 2.24 eV. At the charge -1, r²SCAN+rVV10 has another shape or spin than HSE06, and rev-vdW-DF2 starts from that. At the charge -1 the carrier is lower when spread over the cell in HSE06, where a higher state that holds it is counted.", "HSE06": 1.42, "screened hybrid": 1.46, "r²SCAN+rVV10": 1.27, "rev-vdW-DF2": 1.08}, {"member": "Se_ad", "note": "HSE06's gap is 2.24 eV.", "HSE06": 1.42, "screened hybrid": 1.36, "r²SCAN+rVV10": 1.29, "rev-vdW-DF2": 1.15}, {"member": "Pd_ad", "note": "No such level was found in or near the gap."}, {"member": "In_ad", "note": "HSE06's gap is 2.24 eV. A carrier spreads over the cell at one of the two charges, so this value depends on the cell's size. In r²SCAN+rVV10 it moves by -0.19 eV from Γ to the zone's boundary. At the charge -1 the carrier is lower when spread over the cell in HSE06 and r²SCAN+rVV10, where a higher state that holds it is counted.", "HSE06": 1.42, "screened hybrid": 1.38, "r²SCAN+rVV10": 1.37, "rev-vdW-DF2": 1.19}, {"member": "Sb_ad", "note": "HSE06's gap is 2.24 eV. At the charge 0, r²SCAN+rVV10 has another shape or spin than HSE06, and rev-vdW-DF2 starts from that. At the charge -1 the carrier is lower when spread over the cell in HSE06, where a higher state that holds it is counted.", "HSE06": 1.57, "screened hybrid": 1.45, "r²SCAN+rVV10": 1.26, "rev-vdW-DF2": 0.85}, {"member": "Hf_ad", "note": "HSE06's gap is 2.24 eV. At the charge -1 the same atoms were 2.6 eV lower as another defect, in r²SCAN+rVV10's rough search, which isn't counted.", "HSE06": 0.94, "screened hybrid": 0.95, "r²SCAN+rVV10": 0.91, "rev-vdW-DF2": 0.82}, {"member": "W_ad", "note": "HSE06's gap is 2.24 eV. At the charge 0 the same atoms were 1.8 eV lower as another defect, in HSE06, which isn't counted.", "HSE06": 0.74, "screened hybrid": 0.74, "r²SCAN+rVV10": 0.71, "rev-vdW-DF2": 0.68}, {"member": "Pt_ad", "note": "No such level was found in or near the gap."}, {"member": "Au_ad", "note": "HSE06's gap is 2.24 eV.", "HSE06": 1.14, "screened hybrid": 1.1, "r²SCAN+rVV10": 0.98, "rev-vdW-DF2": 0.73}, {"member": "Bi_ad", "note": "No such level was found in or near the gap."}], "agreement": {"margin": 0.1, "all methods": {"on_each_member's_sign": {"agree": 14, "disagree": 0, "too_close_to_tell": 1}, "on_each_pair's_order": {"agree": 68, "disagree": 8, "too_close_to_tell": 29}}, "screened hybrid against HSE06": {"on_each_member's_sign": {"agree": 15, "disagree": 0}, "on_each_pair's_order": {"agree": 74, "disagree": 0, "too_close_to_tell": 31}, "mean_difference": -0.024, "mean_absolute_difference_as_percent_of_the_mean_size": 3.0, "mean_absolute_difference_in_changes_between_members_as_percent_of_their_mean_size": 7.7}, "rev-vdW-DF2 against HSE06": {"on_each_member's_sign": {"agree": 14, "disagree": 0, "too_close_to_tell": 1}, "on_each_pair's_order": {"agree": 68, "disagree": 7, "too_close_to_tell": 30}, "mean_difference": -0.263, "mean_absolute_difference_as_percent_of_the_mean_size": 24.2, "mean_absolute_difference_in_changes_between_members_as_percent_of_their_mean_size": 33.2}, "r²SCAN+rVV10 against HSE06": {"on_each_member's_sign": {"agree": 14, "disagree": 0}, "on_each_pair's_order": {"agree": 64, "disagree": 1, "too_close_to_tell": 26}, "mean_difference": -0.095, "mean_absolute_difference_as_percent_of_the_mean_size": 9.0, "mean_absolute_difference_in_changes_between_members_as_percent_of_their_mean_size": 15.3}}}]}